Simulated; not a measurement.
{"formula": "Rb3KAu2Sb2", "space_group": "Pm", "property": "refractive index and optical absorption", "method": {"name": "r²SCAN+rVV10 by independent particles, moved to HSE06's gap, without excitons, local fields, phonons or spin–orbit coupling", "program": "dft", "known_error": "In our tests on 54 crystals with direct gaps over 1.2 eV, it missed the refractive index measured below the gap by 3% on average, while Abbe numbers were about a quarter too high, and absorption near the edge was often only half the measured."}, "notes": ["If p, d or f levels of Au and Sb form a band edge, spin–orbit coupling mixes them, which can brighten a weak or forbidden transition, though not one that parity forbids, and can shrink the spread between polarisations.", "The onsets share the error of HSE06's gap. In our tests on 150 semiconductors to which it gave 1 to 4 eV, HSE06 missed the measured gap by 0.3 eV on average, and was up to about 1 eV too narrow in ionic ones.", "The remaining notes are on the crystal's structure and ground state.", "The gap in r²SCAN+rVV10 is typically 20 to 30% too narrow, by our tests."], "caution": "Some of these results are doubtful; see the notes after them.", "structure": {"cell": {"a": 6.488, "b": 6.695, "c": 6.891, "beta": 107.61}, "sites": [["Rb", "1a", 0, 0, 0], ["Rb", "1a", 0.3498, 0, 0.6753], ["Rb", "1b", 0.0325, 0.5, 0.3111], ["K", "1b", 0.6866, 0.5, 0.6359], ["Au", "2c", 0.5139, 0.2517, 0.1619], ["Sb", "1a", 0.7675, 0, 0.4255], ["Sb", "1b", 0.2692, 0.5, 0.8866]], "relaxed_in": "r²SCAN+rVV10", "starting_structure": "a calculated one from the Open Quantum Materials Database"}, "values": {"refractive_index_at_long_wavelengths": 2.68, "electronic_permittivity": 7.2, "refractive_index_at_589_nm": 3.43, "refractive_index_at_589_nm_by_polarisation": {"at 34° from a": 2.75, "along b": 3.65, "at 52° from c": 3.8}, "birefringence_at_long_wavelengths": 0.56, "birefringence_at_589_nm": 1.056, "abbe_number": null, "onset_of_direct_absorption_at_1_per_μm_eV": 1.99, "onset_above_band_gap_eV": 0.42, "onset_of_direct_absorption_at_10_per_μm_eV": 2.36, "direct_absorption_at_589_nm_per_μm": 2.6, "efficiency_of_an_ideal_solar_cell_0.5_μm_thick_by_direct_absorption_percent": 21.5}, "ground_state": {"method": "r²SCAN+rVV10", "program": "dft", "energy_above_hull_meV_per_atom": 3, "magnetic_order": "none"}, "notes_on_the_results": {"notes": ["Every transition is moved up by 0.30 eV, which makes the least direct gap 1.59 eV, as in HSE06. That is also its band gap, to within 0.02 eV.", "The transition across r²SCAN+rVV10's least direct gap, at Γ, is weak: its Kane energy 2|p|²/m is 0.38 eV, as a mean over polarisations. The first transition at that point whose mean Kane energy is 1 eV or more lies 0.77 eV higher.", "Direct absorption that is under 1 per μm, but can still matter in a thick piece, begins at the least direct gap of 1.59 eV.", "Some polarisation reaches 1 per μm at 1.63 eV, and at 2.23 eV all of them do, a spread of 0.60 eV. The first polarisation lies at 22° from c and the last along b, 90° apart.", "Up to 9 eV, the mean ε₂, smoothed by 0.1 eV, has a peak of 16 at 3.1 eV.", "Light of 589 nm lies above the direct gap, so the index there is the real part of a complex one, which we haven't tested and which can change fast with the wavelength. The mean index rises by 0.6359 from 656 to 486 nm, for an Abbe number of 3.8, which doesn't count, since the crystal absorbs at or near those wavelengths.", "Sunlight (AM1.5G) offers 26.3 mA/cm² above the band gap of 1.58 eV, of which a film 500 nm thick on a mirror, with no reflection at its front, absorbs 18.4. With only the radiative loss of a perfect absorber with that gap, a film's efficiency would be 21.5%.", "Spin–orbit coupling, which is left out, narrows the least direct gap by 0.07 eV, and may move the onsets by as much."]}, "run_times": {"this_property": ["HSE06 single point with band energies (8 atoms, 48 k-points, bands at 4 k-points): 67 s on 16 vCPUs (Intel Xeon).", "r²SCAN+rVV10 single point with independent-particle optics (8 atoms, 72 k-points, 36-point k-mesh for the optics, 101 bands, k·p interpolation between the k-points): 41 s on 4 vCPUs (Intel Xeon).", "r²SCAN+rVV10 single point with independent-particle optics (8 atoms, 72 k-points, 1 k-point for the optics, 15 empty bands): 34 s on 4 vCPUs (Intel Xeon).", "Together these used 23 vCPU-minutes."]}}